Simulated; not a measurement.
{"formula": "Ga2SnI6", "space_group": "R3", "property": "spin–orbit splittings at the band edges", "method": {"name": "r²SCAN with spin–orbit coupling", "program": "dft", "known_error": "In our tests on 11 semiconductors with no atom heavier than tellurium, r²SCAN's split-off energies were typically 5% under the measured ones (in Carrier and Wei, arXiv:cond-mat/0403409), while its gaps are usually too narrow, and its spin splittings have had only one test against measurement (Sakano et al., arXiv:1205.3005)."}, "notes": ["The bands, and so the gap, were made self-consistent with spin–orbit coupling, with no atom moved.", "Coordinates of k are in the reciprocal axes of the conventional cell.", "The remaining notes are on the crystal's structure and ground state.", "The gap of a halide in r²SCAN+rVV10 is typically 25 to 35% too narrow, by our tests.", "With spin–orbit coupling a gap in r²SCAN+rVV10 is usually too narrow, so it needn't be nearer the real one than the gap without."], "values": {"r²SCAN_gap_without_the_coupling_eV": 2.2, "r²SCAN_gap_with_the_coupling_eV": 2.01, "valence_top_at": "zone-boundary point k = (0, 0, 1.5)", "conduction_bottom_at": "near k = (0.69, −0.36, 0.14)", "valence_spin_splitting_meV": 0, "valence_spin_splitting_coefficient_α_eV_Å": "under 0.05", "conduction_spin_splitting_meV": 150}, "structure": {"cell": {"a": 7.348, "c": 23.027}, "sites": [["Ga", "3a", 0, 0, 0], ["Ga", "3a", 0, 0, 0.1035], ["Sn", "3a", 0, 0, 0.3846], ["I", "9b", 0.0004, 0.333, 0.9604], ["I", "9b", 0.0024, 0.6676, 0.1426]], "relaxed_in": "r²SCAN+rVV10", "starting_structure": "a calculated one from the Alexandria database"}, "ground_state": {"method": "r²SCAN+rVV10", "program": "dft", "energy_above_hull_meV_per_atom": 0, "magnetic_order": "none"}, "notes_on_the_results": {"notes": ["Without the coupling, neither edge is a threefold level that lies clear of the other bands, so no split-off energy is given.", "Spins at the valence edge: the band's two branches lie within 1 meV of each other. Near the zone-boundary point k = (0, 0, 1.5) they have no splitting that is linear in k, or one with a coefficient under 0.05 eV Å. The fit gives about 0.045, which is too small to be resolved here.", "Spins at the conduction edge: the band's two branches lie 151 meV apart. The edge is a valley away from the k-points at which time reversal makes them meet, so it has no linear coefficient. Of such points the band comes nearest to the edge at the zone-boundary point k = (0, 0, 1.5), 117 meV higher, near which its branches part by 2αk, with α of 0.17 eV Å across [0 0 1] and next to nothing along it."]}, "run_times": {"this_property": ["r²SCAN single point, 2 runs (9 atoms): 11 s (25 k-points) and 28 s (100 k-points) on 4 vCPUs (Intel Xeon).", "r²SCAN single point with band energies, 3 runs (9 atoms, 25 k-points): from 41 s (bands at 30 k-points) to 52 s (bands at 51 k-points) on 4 vCPUs (Intel Xeon), summing to 2.4 min.", "r²SCAN+SOC single point with band energies (9 atoms, 25 k-points, with a search for the band edges over many further k-points): 28 s on 16 vCPUs (AMD EPYC).", "Together these used 20 vCPU-minutes."]}}